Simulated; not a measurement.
{"film": "amorphous In–Ga–Sn oxide (In:Ga:Sn = 4:1:1)", "atoms_in_a_cell": {"In": 40, "Ga": 10, "Sn": 10, "O": 95}, "method": "Plane-wave PAW calculations in our DFT code, on periodic amorphous cells of 52 to 72 metal atoms, which a learned potential quenched and r²SCAN relaxed. The other methods are single points there, and the nuclei are at rest. DD-PBE0 has 1/ε∞ of exact exchange, and HISS is a double range-separated hybrid. DD-RSH-CAM has Thomas and Fermi's range here, counting any filled outer d shells, which isn't fitted to ε(q) as the published method's is. In the gaps that share is 0.254 and that range 1.28 Å⁻¹, while for ε∞ DD-PBE0's share is 1.11 over r²SCAN's ε∞ of the cell. The structures are from the one k-point (¼, ¼, ¼), and the levels and masses from a 2×2×2 mesh that includes Γ. Permittivities are by perturbation theory, with the field on a shifted 2×2×2 mesh in r²SCAN, and at that one k-point in DD-PBE0, which lowered a hybrid's ε∞ by 1% in a cell of InGaZnO₄. The middle of the smooth cutoff is at 540 eV, or 510 in the hybrids and 570 in TASK, and the ageing's trials were at 330.", "film's_making": "The film is modelled by 6 cubic and periodic cells of 155 atoms, with no surface and no hydrogen of their own. They're fully oxidised (In at +3, Ga at +3, Sn at +4), so no cation dopes them, and they have no carriers. A learned potential cooled each from a melt, at 30 K/ps from 1,900 to 700 K, at no pressure. Its cations began mixed at random, and cells so small can't show whether they would separate. r²SCAN relaxed the cells to zero pressure, though a cube keeps a shear stress, mostly of 1 to 2 GPa, and aged them: it put a vacancy (neutral, and +2) or a proton at each O, or a hydride beside each metal atom, relaxed, undid that and relaxed again, and kept forms that were over 0.04 eV lower with no O–O or metal–metal bond. A wider search can still find lower ones. A sputtered or ALD film isn't made so, and its structure may differ.", "definitions": "The gap is from the highest filled level to the lowest empty one. The former is a localised tail state, so it isn't a Tauc gap. An edge's zero is the electrostatic potential within 0.5 Å of the O nuclei, less the free atom's, as a mean. It depends on the PAW datasets, so only changes between films in one method mean anything. Those aren't band offsets, since the zero moves with O's neighbours, as a core level does. The mass is the mean of three at the conduction band's minimum, with no carriers. The ions' part is harmonic and at fixed strain, and one soft mode can raise it greatly, so a film's is its cells' median. A metal atom is bonded to each O within 2.65 Å for In, 2.4 Å for Ga and 2.6 Å for Sn. The number of atoms that a state is spread over is the inverse of the sum of their shares' squares. Bragg strength is the mean of the three largest |⟨exp(ik·r)⟩|², and crystal-like atoms are counted by Steinhardt's q₆, each for the more ordered of the cations and the anions. A cell that passed 0.35 or 25% was dropped.", "known_errors": "The following tests are of the same methods in amorphous In–Ga–Zn oxides, and not in this film. In one cell of InGaZnO₄, Γ alone gave gaps within 0.05 eV (1.1%) of this mesh's in r²SCAN, TASK, HSE06, PBE0, DD-RSH-CAM and G₀W₀, and finer meshes raised r²SCAN's ε∞ by 0.4%. G₀W₀'s gap there, at Γ, was 21% wider from HSE06 than from r²SCAN. Before any ageing, eight cells of InGaZnO₄ that were three times as large had mean gaps at Γ 11 ± 4% narrower in r²SCAN and 7 ± 2% in HSE06 than eight of 168 atoms (with standard errors). So the gap isn't converged in size, probably since a larger cell holds a deeper tail state. In r²SCAN those cells were 1.3 ± 0.8% denser, and their mean bonds 0.1 to 0.2% longer. For ten cells drawn at random across the films, r²SCAN in VASP (at 600 eV, with its own PAW datasets) gave gaps at Γ 1.2 to 2.7% narrower than our DFT code's, and pressures of 0.8 to 1.1 GPa, which our DFT code's stiffnesses turn into 0.8 to 1.2% more volume. With harder datasets, at 750 eV and Γ alone, one of them had −0.6 GPa.", "lab_check": "Measured amorphous oxides with Sn, Si or Mg were compared with the nearest of our films, or with a mean of two. Films with W, Al, Hf or any other added cation weren't checked, nor were any masses, edges or permittivities. Four densities, of In–Si and In–Sn oxides, were 7.2% off in r²SCAN (root mean square), and their changes by 60% of the measured ones, which misses our bars of 5 and 50%. In–Si's three were 5 to 9% too high and In–Sn's 4% too low, but they were measured in different ways. With no bar set, ours were 16 and 21% denser than an ALD Sn–Zn oxide and SnO₂ from solution. The peaks of nine In–O, Sn–O and Zn–O bond lengths were 0.8% off (root mean square), within our bar of 2%. Against six measured gaps of oxides with Sn or Mg, HSE06's were 17 to 45% too narrow (31% on average), which misses our bar of 15%, r²SCAN's 63% and TASK's 36%, while DD-RSH-CAM's were on average 18% too wide. HISS's and DD-PBE0's were 12 and 15% off, either way (root mean squares). No method gave the changes from film to film better than guessing none, though the papers' ways of reading a gap differ by about as much as their films do. A measured gap is an extrapolated onset, which leaves out the tail states that set these.", "cell": 5, "structure_in_r²SCAN": {"cube's_side_Å": 12.6577, "positions_Å": ["In 5.406 9.594 2.326", "In 6.605 2.119 3.828", "In 8.256 7.484 1.977", "In 9.823 1.113 2.970", "In 10.159 1.633 12.465", "In 2.323 11.049 4.389", "In 2.498 1.731 4.058", "In 8.143 1.288 6.552", "In 10.089 7.999 11.464", "In 4.759 4.401 5.454", "In 3.411 4.985 11.272", "In 1.076 3.787 6.135", "In 1.549 0.190 7.394", "In 4.216 8.856 11.417", "In 7.027 4.440 1.403", "In 11.078 11.133 11.298", "In 7.104 0.730 0.824", "In 7.159 4.409 7.701", "In 4.975 0.176 6.427", "In 6.276 7.878 5.347", "In 1.974 8.906 1.412", "In 4.529 6.964 8.084", "In 11.715 6.145 4.934", "In 4.090 12.491 9.762", "In 6.447 6.581 11.508", "In 12.126 4.480 11.585", "In 10.653 4.314 2.531", "In 9.280 10.528 1.388", "In 10.851 0.310 8.305", "In 10.948 5.649 8.136", "In 8.080 5.411 4.599", "In 6.926 10.309 7.595", "In 4.535 6.583 1.639", "In 3.693 2.919 8.544", "In 8.131 7.159 8.860", "In 7.500 11.438 4.366", "In 1.497 10.608 10.818", "In 3.069 7.541 4.575", "In 8.716 4.436 10.623", "In 1.205 5.065 2.460", "Ga 11.814 7.409 1.281", "Ga 11.848 0.987 5.162", "Ga 0.906 1.156 10.340", "Ga 12.445 8.756 3.901", "Ga 3.068 11.959 0.485", "Ga 7.413 10.183 11.291", "Ga 11.970 10.611 6.036", "Ga 9.268 9.055 4.762", "Ga 4.831 12.416 3.147", "Ga 10.296 3.310 5.775", "Sn 1.356 5.309 8.946", "Sn 0.636 7.495 11.239", "Sn 3.499 9.938 7.790", "Sn 1.057 2.375 0.654", "Sn 0.755 7.779 7.101", "Sn 3.978 2.700 1.214", "Sn 10.504 9.258 8.105", "Sn 12.638 11.979 1.978", "Sn 7.925 0.189 10.248", "Sn 6.183 2.661 10.977", "O 5.153 7.776 3.507", "O 6.367 4.300 4.115", "O 7.275 6.199 6.437", "O 2.045 2.978 2.407", "O 3.761 0.059 4.678", "O 0.982 7.180 0.623", "O 7.946 1.751 11.647", "O 10.230 10.041 6.219", "O 4.525 3.506 10.357", "O 7.402 2.525 1.994", "O 8.457 3.414 6.272", "O 4.952 11.345 8.079", "O 10.047 2.650 1.584", "O 11.009 2.497 4.211", "O 8.704 5.348 2.309", "O 6.612 0.075 2.787", "O 0.937 1.629 5.601", "O 3.011 3.405 5.239", "O 10.724 10.973 9.105", "O 10.376 7.670 9.330", "O 0.255 10.393 4.527", "O 7.006 12.069 6.411", "O 9.180 10.470 3.511", "O 3.585 11.204 11.482", "O 4.071 8.666 0.960", "O 1.514 10.963 0.857", "O 4.501 1.752 2.921", "O 10.265 3.569 11.547", "O 6.602 6.595 1.028", "O 8.501 6.628 11.020", "O 5.473 10.774 4.051", "O 11.399 7.190 6.847", "O 0.784 7.337 9.166", "O 11.819 6.089 2.575", "O 2.713 9.290 3.426", "O 6.251 6.397 9.260", "O 9.108 0.067 1.253", "O 6.301 8.756 11.308", "O 3.515 1.046 7.610", "O 3.904 8.674 9.323", "O 11.600 4.262 6.666", "O 2.661 8.371 6.799", "O 11.250 11.050 0.835", "O 9.222 9.917 11.761", "O 8.774 0.732 8.490", "O 12.277 1.033 1.016", "O 8.995 5.250 8.613", "O 10.057 4.895 4.586", "O 7.137 11.857 11.990", "O 4.349 11.461 1.666", "O 7.601 9.560 5.554", "O 2.128 8.812 11.576", "O 2.686 1.087 0.592", "O 5.120 4.082 7.462", "O 6.942 4.424 11.899", "O 8.481 8.951 8.046", "O 4.903 4.469 1.533", "O 11.553 6.563 11.964", "O 0.445 4.679 4.356", "O 0.292 12.200 11.108", "O 1.259 5.835 7.000", "O 10.792 8.071 4.297", "O 12.124 9.210 11.164", "O 5.942 0.904 9.893", "O 2.659 3.693 0.055", "O 12.531 9.544 7.491", "O 12.130 4.756 9.486", "O 12.590 4.070 1.024", "O 4.392 6.628 11.984", "O 2.520 11.162 6.433", "O 1.571 12.562 3.138", "O 7.480 10.972 9.578", "O 2.326 11.201 8.988", "O 0.308 2.496 11.435", "O 6.066 1.875 5.826", "O 11.455 12.568 3.608", "O 0.108 1.023 8.703", "O 5.402 1.865 0.043", "O 8.397 0.854 4.477", "O 10.454 1.472 6.496", "O 2.706 1.327 10.112", "O 1.748 3.475 8.162", "O 10.047 8.084 1.018", "O 0.816 7.588 4.955", "O 8.110 7.502 4.079", "O 2.770 6.378 2.791", "O 3.317 5.645 9.188", "O 7.407 9.431 1.547", "O 7.389 3.300 9.455", "O 10.007 0.252 10.894", "O 4.413 6.471 5.866", "O 12.225 12.293 6.561", "O 5.376 8.828 7.084", "O 12.598 8.932 2.134", "O 1.372 5.544 11.064"], "greatest_shear_stress_from_being_held_cubic_GPa": 0.8}, "network_in_r²SCAN": {"percent_of_atoms_by_their_number_of_bonds": {"In": {"4": 2, "5": 40, "6": 55, "7": 2}, "Ga": {"4": 50, "5": 50}, "Sn": {"5": 10, "6": 90}, "O": {"3": 56, "4": 44}}, "bonds'_quartiles_Å": {"In–O": [2.112, 2.163, 2.239], "Ga–O": [1.833, 1.889, 1.932], "Sn–O": [2.024, 2.068, 2.112]}, "percent_of_linked_polyhedra_that_share": {"a corner": 69, "an edge": 31, "a face": 0}, "radius_of_a_cell's_widest_void_to_the_nuclei_Å": 2.6, "Bragg_strength": 0.16, "percent_of_crystal-like_atoms": 4, "mean_Bader_charges_e": {"In": 1.95, "Ga": 1.94, "Sn": 2.54, "O": -1.29}}, "edge_states_in_HSE06": {"highest_filled": {"atoms_that_it_is_spread_over": 4, "percent_on": {"In": 4, "Ga": 0, "Sn": 0, "O": 96}}, "lowest_empty": {"atoms_that_it_is_spread_over": 141, "percent_on": {"In": 35, "Ga": 5, "Sn": 7, "O": 53}}}, "warnings_on_these_values": ["permittivities: soft_polar_mode", "DD-PBE0's ε∞: coarse_field_mesh"], "values": {"gap, in eV": {"r²SCAN": 1.15, "TASK": 2.08, "HSE06": 2.18, "HISS": 3.16, "DD-PBE0": 2.91, "DD-RSH-CAM": 3.66}, "valence edge against a reference at the O atoms, in eV": {"r²SCAN": -10.31, "TASK": -10.84, "HSE06": -11.08, "HISS": -12.15, "DD-PBE0": -11.52, "DD-RSH-CAM": -12.28}, "conduction edge against a reference at the O atoms, in eV": {"r²SCAN": -9.16, "TASK": -8.76, "HSE06": -8.9, "HISS": -8.98, "DD-PBE0": -8.61, "DD-RSH-CAM": -8.62}, "electron's effective mass, in m₀": {"r²SCAN": 0.203, "TASK": 0.252, "HSE06": 0.224}, "optical permittivity ε∞": {"r²SCAN": 4.3, "DD-PBE0": 3.89}, "ions' part of the static permittivity": {"r²SCAN": 11.3}, "density, in g/cm³": {"r²SCAN": 6.55}, "mean In–O bond, in Å": {"r²SCAN": 2.19}, "mean Ga–O bond, in Å": {"r²SCAN": 1.896}, "mean Sn–O bond, in Å": {"r²SCAN": 2.083}, "mean number of bonds of In": {"r²SCAN": 5.58}, "mean number of bonds of Ga": {"r²SCAN": 4.5}, "mean number of bonds of Sn": {"r²SCAN": 5.9}, "mean number of bonds of O": {"r²SCAN": 3.44}}, "ageing_in_r²SCAN": {"trials": 549, "distinct_lower_forms_found,_summed_over_their_rounds": 1, "lower_forms_taken": 1, "each_cell's_fall_in_energy_eV": [0.47], "like_trials_afterwards_at_random_sites": 24, "falls_of_over_0.04_eV_in_those": []}, "note_on_the_runs": "A run of the ageing, or of its test, holds up to about 50 relaxations, of which only the longest gives the steps and atoms below. A figure in a warning there is one run's.", "run_times": ["anneals by molecular dynamics, and relaxations with a learned potential, and not DFT, 3 runs (155 atoms): 84 to 884 s each on one shared H100.", "r²SCAN relaxation of the atoms and the volume, in our DFT code, 2 runs (155 atoms): 49 to 58 s each on 16 vCPUs (Intel Xeon).", "rough r²SCAN relaxations that age the cell, in our DFT code, 183 runs (154 to 156 atoms): 200 to 1,512 s each on 8 vCPUs (AMD EPYC, Intel Xeon).", "r²SCAN relaxations of the ageing's lower forms, in our DFT code (155 atoms): 66 s on 16 vCPUs (Intel Xeon).", "permittivities by perturbation theory, in r²SCAN and then DD-PBE0, in our DFT code (155 atoms): 95 s on one H100.", "single points in r²SCAN, TASK, HSE06, HISS, DD-PBE0, DD-RSH-CAM, with the search for lower states, in our DFT code (155 atoms): 169 s on one H100.", "effective masses by perturbation theory, in r²SCAN, TASK and HSE06, in our DFT code (155 atoms): 22 s on one H100.", "r²SCAN relaxations that test the cell's ageing, in our DFT code (156 atoms): 1,959 s on 16 vCPUs (AMD EPYC)."]}